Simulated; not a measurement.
{"formula": "CuV2O6", "space_group": "C2/c", "property": "band gap", "method": {"name": "HSE06, without phonons or spin–orbit coupling", "program": "dft", "known_error": "In our tests on nine magnetic oxides of copper, HSE06's gap was always wider than the measured one, by 1.4 eV on average."}, "notes": ["HSE06's band edges were sought on its k-mesh, at points where the ground state's bands lie at or near their edges, and where its own levels pointed to a narrower gap. So a place that symmetry doesn't fix is usually taken from those bands, and is only rough.", "Excitations within a partly filled d shell can absorb light far below this gap.", "Coordinates of k are in the reciprocal axes of the conventional cell.", "The remaining notes are on the crystal's structure and ground state.", "r²SCAN can choose the wrong magnetic order, or give one to a crystal that really has none."], "caution": "The crystal's structure or ground state is in some doubt; see the notes after the results.", "structure": {"cell": {"a": 9.654, "b": 8.592, "c": 5.924, "beta": 107.25}, "sites": [["Cu", "4e", 0, 0.0782, 0.25], ["V", "8f", 0.1986, 0.4095, 0.2288], ["O", "8f", 0.1202, 0.0854, 0.6804], ["O", "8f", 0.1369, 0.4879, 0.9398], ["O", "8f", 0.1433, 0.2269, 0.2258]], "relaxed_in": "r²SCAN", "starting_structure": "a calculated one from the Alexandria database"}, "values": {"band_gap_eV": 3.62, "gap_type": "indirect", "valence_top_at": "near k = (0, 0.36, 0.5)", "conduction_bottom_at": "near k = (0.33, 0, 0.25)", "least_direct_gap_eV": 3.71, "least_direct_gap_at": "zone-boundary point k = (0, 0, 0.5)", "sizes_of_the_largest_moments_within_atomic_spheres_μB": {"Cu": 0.76}}, "measured": ["Measured on CuV2O6 (triclinic, P-1): ordered moment 0.72 μB (for Cu, 0 K, powder neutron diffraction with NMR extrapolation).", "Measured on CuV2O6 (P-1): ordered moment 0.72 μB (for Cu, assuming one of two possible magnetic structures, extrapolated to 0 K, by neutron diffraction, on a powder).", "Measured on CuV2O6 (triclinic, P-1): ordered moment 0.7 μB (for Cu, 0 K, powder neutron diffraction with NMR extrapolation)."], "ground_state": {"method": "r²SCAN", "program": "dft", "energy_above_hull_meV_per_atom": 7, "band_gap_eV": 1.47, "magnetic_order": "antiferromagnetic"}, "notes_on_the_results": {"notes": ["The remaining notes are on the crystal's structure and ground state.", "The crystal lies 7 meV per atom above another structure of this formula, one from the Materials Project in space group P-1."]}, "run_times": {"this_property": ["HSE06 single point with band energies (18 atoms, 36 k-points, bands at 6 k-points, spin-polarised): 1.8 min on 16 vCPUs (AMD EPYC)."]}}